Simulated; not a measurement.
{"formula": "Ca3ZnO", "space_group": "Pm-3m", "property": "relaxed structure and formation energy", "method": {"name": "r²SCAN", "program": "dft", "known_error": "On compounds other than oxides and halides in our tests, it missed measured formation enthalpies by 0.06 eV per atom and volumes by 1.6% on average. Its competing phases and elements may have used one too. Put on one zero, their energies agreed within 0.13 meV per atom in nine of ten, but about one magnetic run in fifty ended in another state."}, "notes": ["A learned potential took the relaxation's first steps, and DFT finished it. No distortion of lower symmetry was looked for, except any that an order of spins or orbitals brings, so the crystal may be unstable against one.", "The hull is built from a list of measured and predicted phases of these elements, in the same method. Most of those were relaxed by a learned potential and then loosely by DFT, which in a few left the potential's cell as it was.", "The states at the Fermi level are averaged over about 0.1 eV.", "The formation energy is relative to fcc Ca, hcp Zn and O₂ molecules.", "Our list of phases has no other structure of this formula, so none was compared."], "values": {"formation_energy_eV_per_atom": -1.335, "energy_above_hull_meV_per_atom": 55, "cohesive_energy_eV_per_atom": 3.45, "band_gap_eV": 0.0, "states_at_fermi_level_per_eV_per_atom": 0.52, "unenhanced_sommerfeld_coefficient_mJ_per_K2_per_mol_of_atoms": 1.22, "density_g_per_cm3": 3.02, "volume_Å3_per_atom": 22.16, "magnetic_order": "none", "dimensions_of_bonding": 3, "is_polar": false, "nearest_neighbours_Å": {"Ca–O": 2.4, "Ca–Zn": 3.4}, "neighbours": {"Ca": "2 O at 2.40 Å (180° apart), 8 Ca at 3.40 Å and 4 Zn at 3.40 Å", "Zn": "12 Ca at 3.40 Å [cuboctahedron]", "O": "6 Ca at 2.40 Å [OCa₆ octahedron]"}, "lowest_mixture_of_other_formulas": [{"formula": "Ca2Zn", "space_group": "I4/mmm", "share_of_atoms": 0.6, "formation_energy_eV_per_atom": -0.171, "structure_is_by_analogy": true}, {"formula": "CaO", "space_group": "Fm-3m", "share_of_atoms": 0.4, "formation_energy_eV_per_atom": -3.219, "structure_is_from": "the Materials Project"}], "energy_above_that_mixture_meV_per_atom": 55}, "structure": {"cell": {"a": 4.803}, "sites": [["Ca", "3c", 0, 0.5, 0.5], ["Zn", "1a", 0, 0, 0], ["O", "1b", 0.5, 0.5, 0.5]], "relaxed_in": "r²SCAN", "before_relaxation": {"source": "a calculated one from the Alexandria database", "space_group": "Pm-3m", "cell": {"a": 4.844}, "sites": [["Ca", "3c", 0, 0.5, 0.5], ["Zn", "1a", 0, 0, 0], ["O", "1b", 0.5, 0.5, 0.5]]}}, "notes_on_the_results": {"notes": ["The relaxed crystal is itself among the listed phases, one from Alexandria.", "No lower state came from starting with parallel or opposed spins."]}, "run_times": {"relaxation_and_ground_state": ["The learned potential PET-MAD, first guess at the structure, which DFT may not use (5 atoms): 15 s on 4 vCPUs (AMD EPYC).", "r²SCAN single point, 9 runs: from 4 s (5 atoms, 500 k-points, light settings) to 42 s (10 atoms, 216 k-points, spin-polarised, light settings) on 4 vCPUs, summing to 1.8 min.", "r²SCAN relaxation (5 atoms, 500 k-points, 4 steps): 7 s on 4 vCPUs (Intel Xeon 6975P-C).", "r²SCAN single point with band energies (5 atoms, 500 k-points, bands at 85 k-points): 7 s on 4 vCPUs (Intel Xeon Platinum 8375C).", "Together these used 9.1 vCPU-minutes."]}}